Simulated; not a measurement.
{"formula": "SrRu4Sb12", "space_group": "Im-3", "property": "shifts of the vibrations at Γ with pressure", "method": {"name": "harmonic modes at Γ, from force constants by perturbation theory in r²SCAN, in cells with 2% less and more volume, with the shape and atoms relaxed", "program": "The DFT code, with our own scripts for the modes and their slopes", "known_error": "In our only test on a metal, Sb, the slope was nearly twice the measured one, while in 14 insulators without moments, half of 62 measured slopes, all under 10 cm⁻¹ per GPa, were met within 0.4."}, "notes": ["A Grüneisen parameter is −d ln ν/d ln V, and a slope is that times the frequency over the bulk modulus, both at zero pressure and 0 K.", "In our tests, two codes' Grüneisen parameters differed by up to 0.15 for lines above 170 cm⁻¹, and mostly by up to 0.4 for those from 90 to 150, and none under 90 was compared. For a line near 90 cm⁻¹ that pressure softens fast, they were −5.9 and −4.4.", "In our tests on 20 non-magnetic metals in r²SCAN, 1.5 times the k-points along each axis changed the highest line's Grüneisen parameter by 3% or less in 18, and by 10 and 14% in the other two.", "The k-points can move a metal's low modes far: in our tests a denser mesh raised one by half in one metal, and made a large imaginary one real in another.", "The values leave out spin–orbit coupling."], "caution": "Some of these results are doubtful; see the notes after them.", "structure": {"cell": {"a": 9.355}, "sites": [["Sr", "2a", 0, 0, 0], ["Ru", "8c", 0.25, 0.25, 0.25], ["Sb", "24g", 0, 0.1586, 0.3433]], "relaxed_in": "r²SCAN", "starting_structure": "a calculated one from the Materials Project"}, "values": {"highest_mode_slope_cm-1_per_GPa": 5.1, "highest_mode_gruneisen_parameter": 2.32, "least_gruneisen_parameter_of_modes_from_50_cm-1": 0.0, "modes": [{"frequency_cm-1": 62, "symmetry": "Tu", "allowed_in": "infrared", "gruneisen_parameter": 1.5, "slope_cm-1_per_GPa": 0.9, "kinetic_energy_and_motion": "Sb 50%, Sr 45%"}, {"frequency_cm-1": 71, "symmetry": "Au", "allowed_in": "neither Raman nor infrared", "gruneisen_parameter": 0.0, "slope_cm-1_per_GPa": 0.0, "kinetic_energy_and_motion": "Ru 52%, Sb 48%"}, {"frequency_cm-1": 89, "symmetry": "Tu", "allowed_in": "infrared", "gruneisen_parameter": 1.7, "slope_cm-1_per_GPa": 1.5, "kinetic_energy_and_motion": "Sb 56%, Sr 40%"}, {"frequency_cm-1": 90, "symmetry": "Tg", "allowed_in": "Raman", "gruneisen_parameter": 0.3, "slope_cm-1_per_GPa": 0.3, "kinetic_energy_and_motion": "Sb 100%"}, {"frequency_cm-1": 104, "symmetry": "Tg", "allowed_in": "Raman", "gruneisen_parameter": 1.4, "slope_cm-1_per_GPa": 1.4, "kinetic_energy_and_motion": "Sb 100%"}, {"frequency_cm-1": 112, "symmetry": "Tu", "allowed_in": "infrared", "gruneisen_parameter": 0.9, "slope_cm-1_per_GPa": 1.0, "kinetic_energy_and_motion": "Sb 81%, Ru 17%"}, {"frequency_cm-1": 120, "symmetry": "Eu", "allowed_in": "neither Raman nor infrared", "gruneisen_parameter": 0.5, "slope_cm-1_per_GPa": 0.6, "kinetic_energy_and_motion": "Sb 65%, Ru 35%"}, {"frequency_cm-1": 129, "symmetry": "Eg", "allowed_in": "Raman", "gruneisen_parameter": 2.5, "slope_cm-1_per_GPa": 3.2, "kinetic_energy_and_motion": "Sb 100%"}, {"frequency_cm-1": 142, "symmetry": "Tu", "allowed_in": "infrared", "gruneisen_parameter": 2.0, "slope_cm-1_per_GPa": 2.9, "kinetic_energy_and_motion": "Sb 86%"}, {"frequency_cm-1": 145, "symmetry": "Ag", "allowed_in": "Raman", "gruneisen_parameter": 2.2, "slope_cm-1_per_GPa": 3.2, "kinetic_energy_and_motion": "Sb 100%"}, {"frequency_cm-1": 151, "symmetry": "Tu", "allowed_in": "infrared", "gruneisen_parameter": 1.9, "slope_cm-1_per_GPa": 2.8, "kinetic_energy_and_motion": "Sb 88%"}, {"frequency_cm-1": 152, "symmetry": "Tg", "allowed_in": "Raman", "gruneisen_parameter": 1.9, "slope_cm-1_per_GPa": 2.9, "kinetic_energy_and_motion": "Sb 100%; stretches Ru–Sb"}, {"frequency_cm-1": 157, "symmetry": "Eg", "allowed_in": "Raman", "gruneisen_parameter": 2.5, "slope_cm-1_per_GPa": 3.9, "kinetic_energy_and_motion": "Sb 100%"}, {"frequency_cm-1": 161, "symmetry": "Ag", "allowed_in": "Raman", "gruneisen_parameter": 2.2, "slope_cm-1_per_GPa": 3.5, "kinetic_energy_and_motion": "Sb 100%"}, {"frequency_cm-1": 180, "symmetry": "Tg", "allowed_in": "Raman", "gruneisen_parameter": 1.68, "slope_cm-1_per_GPa": 3.0, "kinetic_energy_and_motion": "Sb 100%; stretches Ru–Sb"}, {"frequency_cm-1": 183, "symmetry": "Tu", "allowed_in": "infrared", "gruneisen_parameter": 2.17, "slope_cm-1_per_GPa": 4.0, "kinetic_energy_and_motion": "Ru 75%, Sb 24%; stretches Ru–Sb"}, {"frequency_cm-1": 188, "symmetry": "Au", "allowed_in": "neither Raman nor infrared", "gruneisen_parameter": 2.44, "slope_cm-1_per_GPa": 4.6, "kinetic_energy_and_motion": "Sb 52%, Ru 48%; stretches Ru–Sb"}, {"frequency_cm-1": 198, "symmetry": "Tu", "allowed_in": "infrared", "gruneisen_parameter": 2.18, "slope_cm-1_per_GPa": 4.3, "kinetic_energy_and_motion": "Ru 85%; stretches Ru–Sb"}, {"frequency_cm-1": 213, "symmetry": "Eu", "allowed_in": "neither Raman nor infrared", "gruneisen_parameter": 2.5, "slope_cm-1_per_GPa": 5.3, "kinetic_energy_and_motion": "Ru 65%, Sb 35%; stretches Ru–Sb"}, {"frequency_cm-1": 222, "symmetry": "Tu", "allowed_in": "infrared", "gruneisen_parameter": 2.32, "slope_cm-1_per_GPa": 5.1, "kinetic_energy_and_motion": "Ru 75%, Sb 25%; stretches Ru–Sb"}], "bulk_modulus_GPa": 100}, "ground_state": {"method": "r²SCAN", "program": "dft", "energy_above_hull_meV_per_atom": 0, "magnetic_order": "none"}, "notes_on_the_results": {"notes": ["If it's really a metal, free electrons largely hide the infrared lines.", "A separate calculation of its harmonic spectrum, by frozen waves, found no imaginary mode at its own wavevectors."]}, "run_times": {"this_property": ["r²SCAN relaxation in a fixed cell, 3 runs (17 atoms, 6×6×6 k-mesh, 3 steps): 14 to 17 s each on 16 vCPUs (AMD EPYC), summing to 47 s.", "r²SCAN DFPT Γ-point phonons with their ground state, 3 runs (17 atoms, 6×6×6 k-mesh): 23 to 27 min each on 16 vCPUs (AMD EPYC), summing to 75 min.", "Together these used 20 vCPU-hours."]}}